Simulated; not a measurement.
{"formula": "Zn2CrSbO6", "space_group": "P2_1/m", "property": "band gap and magnetic moments under pressure", "method": {"name": "r²SCAN+U (U = 1 eV on Cr), from cells of slightly less and more volume with the shape and atoms relaxed, at 0 K", "program": "dft", "known_error": "In our tests of r²SCAN on nine mostly stiff crystals without moments, the gap's dE/d ln V was on average 1.0 eV from the measured one and its dE/dP 7 meV per GPa, though a soft crystal's error per GPa can be many times that, and those tests say nothing of a magnet's slopes."}, "notes": ["The slopes leave out spin–orbit coupling, which can change them.", "The remaining notes are on the crystal's structure and ground state.", "In our tests on oxides, the gap in r²SCAN with a U missed measured ones by 0.5 eV on average, and was about as often too wide as too narrow.", "r²SCAN+U can choose the wrong magnetic order, or give one to a crystal that really has none."], "caution": "The crystal's structure or ground state is in some doubt; see the notes after the results.", "values": {"gap_slope_with_pressure_meV_per_GPa": 17.3, "gap_slope_with_log_volume_eV": -3.48, "least_direct_gap_slope_with_log_volume_eV": -2.79, "log_moment_slope_with_log_volume": 0.15, "hydrostatic_bulk_modulus_GPa": 202}, "structure": {"cell": {"a": 5.16, "b": 7.596, "c": 5.227, "beta": 90.01}, "sites": [["Zn", "2e", 0.0116, 0.25, 0.4462], ["Zn", "2e", 0.518, 0.25, 0.9798], ["Cr", "2a", 0, 0, 0], ["Sb", "2d", 0.5, 0, 0.5], ["O", "2e", 0.6293, 0.25, 0.5761], ["O", "2e", 0.8866, 0.25, 0.0773], ["O", "4f", 0.1792, 0.0665, 0.6765], ["O", "4f", 0.3284, 0.0666, 0.1811]], "relaxed_in": "r²SCAN+U (U = 1 eV on Cr)", "starting_structure": "a calculated one from the Alexandria database"}, "ground_state": {"method": "r²SCAN+U", "program": "dft", "energy_above_hull_meV_per_atom": 93, "band_gap_eV": 1.96, "band_gap_with_spin_orbit_eV": 1.97, "magnetic_order": "ferromagnetic", "kind_of_order_is_decided_in_this_method": false}, "notes_on_the_results": {"notes": ["With 2% less and more volume (steps of 0.02 in ln V), and the shape and atoms relaxed, in the same magnetic order, the pressure changes by +4.22 and −3.85 GPa, which is a bulk modulus of 202 GPa. Each 1% of volume changes a by 0.34%, b by 0.37% and c by 0.29%, and the angles too.", "The r²SCAN+U gap changes by +69 meV when squeezed and by −70 meV when stretched, so dE/d ln V is −3.48 eV and dE/dP is 17.3 meV per GPa.", "The least direct gap changes by +57 meV when squeezed and by −55 meV when stretched, so its dE/d ln V is −2.79 eV and its dE/dP is 13.8 meV per GPa.", "The integral of the spin density's size, which is 0.32 μB per atom, changes by −0.30% when squeezed and by +0.32% when stretched, so d ln m/d ln V is 0.15. The net moment doesn't change.", "The remaining notes are on the crystal's structure and ground state.", "The magnetic order is undecided, since the lowest states are too close to rank with confidence.", "The gap depends on the order: in r²SCAN+U and on the same k-points, another state, with opposed spins and no net moment, has a gap that is 0.08 eV wider."]}, "run_times": {"this_property": ["r²SCAN+U relaxation in a fixed cell, 7 runs (20 atoms, 200 k-points, spin-polarised): from 20 s (1 step) to 52 s (4 steps) on 16 vCPUs (AMD EPYC), summing to 4.6 min.", "r²SCAN+U single point with band energies, 3 runs (20 atoms, 200 k-points, bands at 58 k-points, spin-polarised): 22 to 25 s each on 16 vCPUs (AMD EPYC), summing to 72 s.", "Together these used 93 vCPU-minutes."]}}